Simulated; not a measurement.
{"step": "Rh(C2H4)2(acac)* → Rh(C2H4)(acac)* + C2H4*", "covered_by": "O*, 14 in the cell, or 7.9 a nm²", "abbreviations": {"acac": "acetylacetonate, C5H7O2"}, "face": "Rh(211)", "about": "Part of a network of reactions for the thermal atomic layer deposition of Rh on itself. The slab was cut from the crystal at rev-vdW-DF2's lattice (a = 3.811 Å), and is 8.4 Å thick, with its lowest 50% of atoms held. It has (111) terraces three atoms wide, between (100) steps. In rev-vdW-DF2's tests of this slab with Cl, CO and an adatom, a finer k-mesh than the energies' moved an energy of adsorption by up to 0.02 eV (1.3%), a wider cell (where the site was the same) by 0.006 eV (0.4%), and more held layers by 0.03 eV (1.7%), where the percentages are of those energies' mean size. The clean slab has no moment in rev-vdW-DF2, but r²SCAN+rVV10 has a magnetic state that is 2 meV an atom lower, which isn't used.", "method": "Plane-wave PAW DFT in our DFT code. rev-vdW-DF2 made the structures and vibrations, from starts that learned potentials proposed, and r²SCAN+rVV10, optB88-vdW and RPBE are single points on those structures. optB88-vdW is close kin to rev-vdW-DF2, so their agreement shows little. RPBE has no dispersion, so it binds large fragments too weakly, to the slab and to each other. A star marks what is adsorbed. Energies are electronic, with no zero-point energy unless they say so. PET-MAD ran with D3 dispersion. The slab is Rh120, with its lowest 60 atoms held, in a cell of 1.78 nm² by 27.5 Å, with a dipole correction. Its k-mesh is 2×2 shifted for structures and 2×2 shifted for energies, which are extrapolated from a Gaussian smearing of 0.2 eV. Each energy had a search for lower electronic states. rev-vdW-DF2's also tested for a magnet, and the other methods have spin only where it found one. In a bond or a structure the slab's atoms are marked (s) and the layer's (l), and z is from the slab's highest atom under the layer alone. Atoms count as bonded within 1.22 times the sum of their covalent radii plus 0.1 Å, and hollows of different stacking aren't told apart. Wavenumbers are with the slab held still, so by the reduced mass the stretch of a bond to one of its atoms is too low, by up to about half where that atom is much the lighter. The layer is held still too, so the stretch of a heavy atom's bond to one of its light atoms can be several times too low. The layer's copies are spectators, and whatever the equation names is added to them. Every structure has that same count, which stay whole on the slab but are arranged anew, and its energy is taken against the layer alone, as its own search arranged it, which needn't be the lowest way. What is added can squeeze the spectators into the rest of a small cell, which can cost more than on a wide face at this coverage. Only a metal atom that is added, bare or in a complex, may bond to spectators, and not if one of its ligands is their like. Any other bond to one counts as another species, and so as another step. Whether such a layer would form, or last at a process's temperature, isn't tested here. Each reactant and product is at its lowest found, in a cell of its own with the whole layer. But Rh(C2H4)2(acac)* was sought by landing the free molecule, so a lower form may lie behind a barrier. A path may pass through such a form, and the values still count from the given one.", "the_layer_alone_in_rev-vdW-DF2": {"copies_by_their_bonds": {"O to 3 Rh": 13, "O to 2 Rh": 1}}, "search": "The learned potential PET-MAD began 32 scans, tried tops in 160 further arrangements of the spectators, and refined the lowest. DFT tried 2 of its lowest paths, and a lower one may exist. Moves between sites, of the spectators too, are taken to be faster than the step.", "known_errors": ["Against 15 barriers of small molecules on Ru, Rh, Ir and NiAl, derived from measurements (three are those of functionals that match molecular beams, one of them RPBE), the mean absolute error was 0.41 eV (46% of the mean size) in rev-vdW-DF2, 0.50 (55%) in r²SCAN+rVV10, 0.35 (39%) in optB88-vdW and 0.16 (18%) in RPBE. On average rev-vdW-DF2 put the 7 from the gas 0.56 eV (77%) too low, the 5 splittings on the surface 0.29 eV (31%) too low and the 3 recombinations 0.28 eV (22%) too high. In rev-vdW-DF2, 29 differences between them of over 0.2 eV (0.87 on average) were 58% off, and 86% had the right sign. So rev-vdW-DF2 missed our pass mark (0.2 eV and 25%, with differences under 50% off and 85% right in sign). RPBE met it. Trends between faces are barely tested. No measured case had a halogen, a precursor or a large ligand, or was on Mo or a silicide.", "In all 26 whole reactions that were checked against tabulated enthalpies (of metal halides, carbonyls and RuO₄), all four methods put the way from the gaseous precursor to the film too far uphill, by a mean 1.6 to 1.9 eV a molecule (47% to 57% of the mean size). Their spread doesn't show this error, and how it's shared among the steps is unknown.", "That check is of clean faces. Among spectators only two values were checked, water's binding among O on Ru and CO's barrier to burning among O on Rh (with 0.44 of a layer, against the measured 0.5), and the mean absolute error was 0.18 eV (20% of the mean size) in rev-vdW-DF2, 0.33 (37%) in r²SCAN+rVV10, 0.18 (21%) in optB88-vdW and 0.27 (30%) in RPBE. These are too few for a pass.", "A lower arrangement may exist. A fragment that is no step's reactant has seldom had such a start.", "Of 161 random states and tops on covered faces, a search twice as long from another seed found one lower by over 0.1 eV for 29 (18%), by 1.12 eV at most, and only a higher one for 25. It found one for 1 of the 2 that had none.", "In 14 random cases with no spin in the narrower cells, VASP's r²SCAN+rVV10 gave the saddles' heights over their two ends within 0.008 eV of this program's on average (1.0% of their mean size), and 0.04 eV at worst."], "outcome": "The top is a saddle that was converged on DFT's forces, with a negative curvature along its mode. DFT relaxations from its two sides gave the structures before and after it. Those could stop at 0.05 eV/Å, so either may be a shelf and no true minimum. It's the highest point of a path of several stages, not all of which DFT followed. An earlier saddle, 0.13 eV lower in rev-vdW-DF2, changes how the reactants are bound, and this top is from a further search that began beyond it.", "top_above_the_reactants_eV": {"covered": {"rev-vdW-DF2": 1.26, "r²SCAN+rVV10": 0.94, "optB88-vdW": 1.24, "RPBE": 1.96, "range": "1.02 eV, 76% of their mean size (0.32 eV without RPBE)"}, "clean": {"r²SCAN+rVV10": 0.37, "optB88-vdW": 0.3, "RPBE": 0.38}}, "top_above_the_free_molecule_eV": {"covered": {"rev-vdW-DF2": -0.4, "r²SCAN+rVV10": -1.09, "optB88-vdW": -0.75, "RPBE": 2.29, "range": "3.38 eV, 298% of their mean size (0.69 eV without RPBE)", "signs": "differ, but only by RPBE's"}, "clean": {"r²SCAN+rVV10": -3.01, "optB88-vdW": -2.46, "RPBE": 0.35}}, "rise_of_the_top_from_the_clean_face_eV": {"r²SCAN+rVV10": 1.92, "optB88-vdW": 1.72, "RPBE": 1.94, "signs": "agree"}, "rates": {"about": "By transition-state theory, at kT/h over the highest in free energy of the top and the two sides, with no tunnelling, diffusion or count of equivalent paths. Where two fragments meet, a constant is per site, and is to be multiplied by both coverages. The adsorbate's atoms vibrate harmonically on a rigid slab, with imaginary modes and those under 50 cm⁻¹ raised to that, which understates the entropy of what is loosely bound. They leave out the layer's own vibrations and the entropy of its arrangements. The products apart have no energy here, so no rise to them is counted.", "°C": [200, 300, 400], "forward": {"rev-vdW-DF2_zero_point_change_to_the_top_eV": -0.1, "rev-vdW-DF2_prefactor_over_the_top_at_300_°C_per_s": "4.4e+12", "log10_rate_constant_per_s": {"rev-vdW-DF2": [0.3, 2.5, 4.0], "r²SCAN+rVV10": [3.6, 5.2, 6.4], "optB88-vdW": [0.5, 2.6, 4.2], "RPBE": [-7.2, -3.7, -1.2], "range": [10.8, 8.9, 7.6], "range_without_RPBE": [3.3, 2.7, 2.4]}}, "from_the_gas": {"about": "Of an ideal gas that is trapped at every collision, and then either leaves or takes this step, on 15 sites a nm². It assumes a free way to where the path begins, which may be a ready hole in the layer, so the real chance may be orders of magnitude lower.", "collisions_per_site_and_s_at_10_Pa": [5000.0, 4600.0, 4200.0], "log10_chance_per_collision_if_the_way_in_is_free": {"rev-vdW-DF2": [-2.2, -2.9, -3.3], "r²SCAN+rVV10": [0.0, 0.0, 0.0], "optB88-vdW": [0.0, -0.2, -0.8], "RPBE": [-30.8, -26.5, -23.4], "range": [30.8, 26.5, 23.4], "range_without_RPBE": [2.2, 2.9, 3.3]}}}, "in_rev-vdW-DF2": {"apart": {"Rh(C2H4)2(acac)*": "C to 1 Rh"}, "along_the_path": {"before": {"eV_against_the_top_on_the_structures_mesh": -0.25, "parting_Rh1–C5_Å": 2.21, "bonded": "C to 1 Rh (×3)"}, "top": {"eV_against_the_top_on_the_structures_mesh": 0.0, "parting_Rh1–C5_Å": 3.16, "bonded": "Rh to 1 Rh; C to 1 Rh (×3); Rh to a spectator's O"}, "after": {"eV_against_the_top_on_the_structures_mesh": -0.3, "parting_Rh1–C5_Å": 4.0, "bonded": "Rh to 3 Rh; C to 1 Rh (×3); Rh to a spectator's O"}}, "at_the_top": {"bonds_to_the_slab_Å": {"Rh1–Rh(s)": [3.07], "C2–Rh(s)": [2.16], "C5–Rh(s)": [2.17], "C20–Rh(s)": [2.24]}, "own_bonds_Å": {"C2–C5": 1.4, "Rh1–C8": 2.09, "Rh1–C11": 2.08, "C8–C11": 1.43, "C14–C18": 1.5, "Rh1–O19": 2.23, "C18–O19": 1.28, "C18–C20": 1.45, "C20–C22": 1.44, "C22–C23": 1.5, "Rh1–O27": 1.96, "C22–O27": 1.28}, "bader_charge_e": 0.38, "bader_charges_e": {"Rh1": 0.75, "C2": -0.07, "C5": -0.08, "C8": -0.1, "C11": -0.1, "C14": 0.01, "C18": 0.76, "O19": -1.11, "C20": -0.11, "C22": 0.75, "C23": 0.02, "O27": -1.0}, "work_function_eV": {"the_layer_alone": 5.82, "with_it": 4.73}, "wavenumbers_cm-1": "52i 50 54 64 82 93 106 113 122 134 152 156 160 169 195 199 209 250 276 307 323 409 419 428 438 497 513 580 586 607 674 711 757 799 840 855 865 895 895 911 932 951 964 984 1001 1003 1010 1136 1169 1170 1179 1211 1213 1346 1347 1365 1392 1398 1412 1414 1426 1429 1446 1460 1465 1479 2802 2935 2948 2986 3007 3008 3013 3030 3047 3052 3064 3065 3067 3089 3123", "to_the_nearest_spectators_Å": ["Rh1–O(l) 2.16", "H12–O(l) 2.39", "H16–O(l) 2.39"], "structure_Å": "Rh1 0.00 0.00 2.17; C2 2.88 -2.39 2.36; H3 3.60 -3.16 2.64; H4 3.14 -1.36 2.63; C5 1.57 -2.74 2.02; H6 1.20 -3.76 2.10; H7 0.76 -1.99 2.06; C8 -1.10 -0.99 3.64; H9 -0.67 -1.95 3.93; H10 -1.31 -0.32 4.48; C11 -1.87 -0.88 2.44; H12 -2.00 -1.75 1.79; H13 -2.65 -0.12 2.36; C14 3.69 2.52 2.66; H15 3.89 2.54 3.75; H16 4.39 1.83 2.19; H17 3.83 3.53 2.26; C18 2.28 2.04 2.46; O19 2.07 0.78 2.45; C20 1.22 3.03 2.40; H21 1.55 4.06 2.60; C22 -0.18 2.82 2.65; C23 -1.06 4.02 2.93; H24 -2.00 3.93 2.37; H25 -0.56 4.96 2.67; H26 -1.30 4.03 4.01; O27 -0.81 1.71 2.69; Rh(s) 2.22 0.15 0.05; Rh(s) 2.74 -2.45 0.21; Rh(s) 1.35 2.92 0.17; O(l) 0.54 1.14 0.41; O(l) -0.76 -2.71 -0.01; O(l) 5.05 1.52 -0.08"}}, "notes": ["Rh(C2H4)2(acac)* is bound differently on the clean face (Rh to 2 Rh; C to 1 Rh (×3); H to 1 Rh; O to 1 Rh (×2)), so the two faces' values are of unlike states.", "The two faces' tops are bound in unlike ways, so their difference includes a change of path.", "In RPBE the reactant lies above the free molecule at this structure, so barriers and rates from that state mean little there."], "doubts": ["The barrier to getting through the layer from the gas has no estimate here, and may be what limits this step.", "Some of these results are doubtful; see the notes after them."], "notes_on_the_results": {"doubts": ["Rh(C2H4)2(acac)*, with the layer, moves an atom of the slab by about 0.85 Å, so it doesn't simply lie on the face as that was cut.", "The top, with the layer, moves an atom of the slab by about 0.9 Å, so it doesn't simply lie on the face as that was cut."]}, "run_times": ["a search for a fragment's layers with the learned potential PET-MAD (160 atoms): 5,590 s on 16 vCPUs (Intel Xeon).", "anneals by molecular dynamics, and relaxations with a learned potential, and not DFT (134 atoms): 45 s on one shared H100.", "relaxations with a learned potential, and not DFT (134 atoms): 1 s on one shared H100.", "rev-vdW-DF2 relaxation of a slab in our DFT code, 5 runs (134 atoms): 206 to 1,269 s each on 16 vCPUs (AMD EPYC, Intel Xeon).", "rev-vdW-DF2 single point on a slab in our DFT code, with a search for lower electronic states, 4 runs (134 to 161 atoms): 84 to 1,090 s each on 16 vCPUs (AMD EPYC, Intel Xeon).", "a search for a fragment's poses with the learned potential PET-MAD (147 atoms): 2,095 s on 16 vCPUs (AMD EPYC).", "a search for a step's saddles with the learned potential PET-MAD, 3 runs (147 to 161 atoms): 3,806 to 4,863 s each on 16 vCPUs (Intel Xeon).", "a search for a fragment's poses among spectators with the learned potential PET-MAD (161 atoms): 3,212 s on 16 vCPUs (AMD EPYC).", "rev-vdW-DF2 search for a saddle and its ends in our DFT code, with the learned potential PET-MAD choosing the steps, 2 runs (161 atoms): 3,133 to 4,001 s each on 16 vCPUs (AMD EPYC).", "r²SCAN+rVV10 single point on a slab in our DFT code, with a search for lower electronic states, 2 runs (134 to 161 atoms): 360 to 945 s each on 16 vCPUs (AMD EPYC, Intel Xeon).", "optB88-vdW single point on a slab in our DFT code, with a search for lower electronic states, 2 runs (134 to 161 atoms): 98 to 224 s each on 16 vCPUs (AMD EPYC).", "RPBE single point on a slab in our DFT code, with a search for lower electronic states, 2 runs (134 to 161 atoms): 69 to 177 s each on 16 vCPUs (AMD EPYC, Intel Xeon).", "rev-vdW-DF2 force constants of an adsorbate by finite differences in our DFT code, 5 runs (161 atoms): 1,935 to 5,061 s each on 16 vCPUs (AMD EPYC, Intel Xeon)."]}